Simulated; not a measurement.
{"formula": "SrPdS2", "space_group": "Cmcm", "property": "elastic stiffness", "method": {"name": "r²SCAN, from the stresses under strains of about 1% with the atoms relaxed, at 0 K", "program": "dft", "known_error": "In our tests of r²SCAN on semiconductors and insulators without moments, the bulk modulus was typically 6% from the measured one (167 crystals), and the shear modulus 4%, mostly too high (57)."}, "notes": ["The constants are the independent ones, in Voigt's notation, with x along a and y in the plane of a and b."], "caution": "Some of these results are doubtful; see the notes after them.", "values": {"bulk_modulus_GPa": null, "shear_modulus_GPa": null, "young_modulus_GPa": null, "poisson_ratio": null, "elastically_stable": false, "elastic_constants_GPa": {"C11": 96.6, "C12": 35.0, "C13": 14.8, "C22": 93.1, "C23": 30.5, "C33": 75.1, "C44": 19.9, "C55": -8.8, "C66": 27.7}, "density_g_per_cm3": 4.56}, "structure": {"cell": {"a": 6.716, "b": 9.944, "c": 5.629}, "sites": [["Sr", "4c", 0, 0.3515, 0.25], ["Pd", "4a", 0, 0, 0], ["S", "8g", 0.2417, 0.1008, 0.25]], "relaxed_in": "r²SCAN", "starting_structure": "a calculated one from the Open Quantum Materials Database"}, "ground_state": {"method": "r²SCAN", "program": "dft", "energy_above_hull_meV_per_atom": 91, "magnetic_order": "none"}, "notes_on_the_results": {"notes": ["The crystal is mechanically unstable, and has no moduli: the strain ε₅ lowers its energy.", "The remaining notes are on the crystal's structure and ground state.", "At its size, the gap in r²SCAN is typically 20 to 40% too narrow, by our tests, and can be under half the real one."]}, "run_times": {"this_property": ["r²SCAN relaxation in a fixed cell for the elastic constants, 7 runs (8 atoms, 288 k-points): from 12 s (1 step) to 38 s (3 steps) on 16 vCPUs (Intel Xeon), summing to 2.6 min.", "r²SCAN single point for the elastic constants (8 atoms, 288 k-points): 22 s on 4 vCPUs (Intel Xeon).", "Together these used 43 vCPU-minutes."]}}